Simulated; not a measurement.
{"formula": "Na2YbCdSb2", "space_group": "Pmc2_1", "property": "Seebeck coefficient against doping and temperature", "of": {"carriers": "holes"}, "method": {"name": "Boltzmann equation at a constant relaxation time, on HSE06's bands with spin–orbit coupling, as our own script fitted them to its levels and r²SCAN's", "program": "The DFT code and BoltzTraP2 26.3.1", "known_error": "In our tests on five undoped semimetals at 300 K, it had the wrong sign in two, and missed the measured coefficients by 8 to 79 μV/K, while it gave another, Fe₂VAl, a false gap of about 1 eV. In later tests with the DFT code on ScAs and WSi₂, whose bands overlap by over 1 eV, it had the right signs, and missed their small coefficients by up to 7 μV/K. In our tests on 16 doped crystals with gaps under 1 eV in r²SCAN, it missed 66 measured coefficients by 20 μV/K in the median, and nine in ten by under 70."}, "notes": ["BoltzTraP2 interpolated the bands from 249 k-points that symmetry leaves distinct, and misses further points near the edges by about 2 meV.", "Each mass is that of one parabolic band with as many holes and the same conductivity or Seebeck coefficient. Those are of the holes alone, and count the undoped crystal's own among them.", "While one sign of carrier conducts, the coefficient depends on how the relaxation time changes with energy, and not on its length. The second set of values has scattering in proportion to the density of states, which in doped crystals missed measurements by more, nearly always falling short, and sometimes had the wrong sign.", "The highest power factor is sought among the dopings of 10¹⁷ to 10²¹ per cm³ that give the coefficient the carriers' own sign, and leave the Fermi level within 0.5 eV of the gap.", "Doping only moves the Fermi level in the static crystal's bands, which is crude at 10²¹ per cm³. Phonon drag and polarons are left out, and whether the crystal can be so doped or so heated isn't calculated.", "The remaining notes are on the crystal's structure and ground state.", "r²SCAN binds trivalent Yb too weakly, by about 0.6 eV for each Yb atom beyond its usual error, and divalent YbCl₂ by 0.4, in our tests against measurement.", "r²SCAN puts ytterbium's filled 4f states too high, so the real gap may be much wider than r²SCAN's."], "caution": "Some of these results are doubtful; see the notes after them.", "structure": {"cell": {"a": 4.616, "b": 9.124, "c": 7.695}, "sites": [["Na", "2a", 0, 0.1696, 0], ["Na", "2b", 0.5, 0.0773, 0.316], ["Yb", "2a", 0, 0.4441, 0.3753], ["Cd", "2b", 0.5, 0.313, 0.7116], ["Sb", "2a", 0, 0.1573, 0.5961], ["Sb", "2b", 0.5, 0.3811, 0.0911]], "relaxed_in": "r²SCAN+rVV10", "starting_structure": "a calculated one from the Materials Project"}, "values": {"net_doping_per_cm3": [1e+18, 1e+19, 1e+20, 1e+21], "seebeck_coefficient_microvolt_per_K": {"300 K": [450, 258, 102, 19], "600 K": [544, 363, 180, 52], "900 K": [-224, 326, 259, 101]}, "seebeck_coefficient_with_scattering_by_density_of_states_microvolt_per_K": {"300 K": [380, 186, 45, -42], "600 K": [463, 289, 110, -18], "900 K": [-243, 239, 190, 33]}, "seebeck_coefficient_by_axis_microvolt_per_K": {"a": {"300 K": [454, 262, 102, 13], "600 K": [550, 361, 177, 46], "900 K": [-56, 377, 256, 95]}, "b": {"300 K": [399, 206, 61, 85], "600 K": [365, 342, 187, 129], "900 K": [-554, -247, 277, 167]}, "c": {"300 K": [450, 259, 106, 18], "600 K": [554, 368, 187, 54], "900 K": [-94, 374, 265, 104]}}, "conductivity_over_relaxation_time_1e18_per_ohm_m_s": {"300 K": [0.053, 0.51, 3.9, 16], "600 K": [0.034, 0.33, 2.8, 12], "900 K": [0.11, 0.17, 1.4, 7.4]}, "conductivity_over_relaxation_time_by_axis_1e18_per_ohm_m_s": {"a": {"300 K": [0.11, 1.1, 8.3, 29], "600 K": [0.07, 0.68, 5.8, 23], "900 K": [0.16, 0.34, 2.8, 15]}, "b": {"300 K": [0.0078, 0.069, 0.31, 2.5], "600 K": [0.0039, 0.033, 0.24, 1.5], "900 K": [0.11, 0.041, 0.14, 0.92]}, "c": {"300 K": [0.042, 0.4, 3.1, 15], "600 K": [0.027, 0.26, 2.3, 10], "900 K": [0.071, 0.14, 1.1, 6.4]}}, "undoped_seebeck_coefficient_microvolt_per_K": {"600 K": -221, "900 K": -322}, "undoped_seebeck_coefficient_with_scattering_by_density_of_states_microvolt_per_K": {"600 K": -314, "900 K": -307}, "undoped_seebeck_coefficient_by_axis_microvolt_per_K": {"a": {"600 K": 23, "900 K": -183}, "b": {"600 K": -724, "900 K": -548}, "c": {"600 K": -78, "900 K": -213}}, "undoped_conductivity_over_relaxation_time_1e18_per_ohm_m_s": {"600 K": 0.0069, "900 K": 0.13}, "undoped_conductivity_over_relaxation_time_by_axis_1e18_per_ohm_m_s": {"a": {"600 K": 0.01, "900 K": 0.17}, "b": {"600 K": 0.0062, "900 K": 0.14}, "c": {"600 K": 0.0045, "900 K": 0.077}}, "undoped_carriers_of_each_sign_per_cm3": {"600 K": 7.4e+16, "900 K": 1.8e+18}, "fermi_level_below_the_valence_band_top_eV": {"300 K": [-0.08, -0.01, 0.08, 0.27], "600 K": [-0.22, -0.1, 0.03, 0.21], "900 K": [-0.36, -0.25, -0.07, 0.13]}, "conductivity_mass_in_electron_masses": {"300 K": [0.53, 0.55, 0.72, 1.8], "600 K": [0.85, 0.87, 1.0, 2.4], "900 K": [1.9, 1.9, 2.1, 3.8]}, "seebeck_mass_in_electron_masses": {"300 K": [0.72, 0.73, 0.8, 0.62], "600 K": [0.83, 0.84, 0.87, 0.87], "900 K": [1.1, 1.1, 1.1, 1.2]}, "highest_power_factor_over_relaxation_time_1e10_W_per_m_K2_s": {"300 K": 4.5, "600 K": 9.0, "900 K": 11}, "doping_at_that_power_factor_per_cm3": {"300 K": 5e+19, "600 K": 1e+20, "900 K": 3e+20}, "seebeck_coefficient_at_that_power_factor_microvolt_per_K": {"300 K": 148, "600 K": 170, "900 K": 182}, "gap_of_these_bands_eV": 0.68}, "ground_state": {"method": "r²SCAN+rVV10", "program": "dft", "energy_above_hull_meV_per_atom": 0, "magnetic_order": "none"}, "notes_on_the_results": {"notes": ["The bands are r²SCAN's, corrected by a fit to HSE06's own levels at 62 k-points. Near the edges the fit misses a point that is left out of it by about 28 meV, on average.", "The bands have a gap of 0.68 eV, against an overlap of 0.03 eV in r²SCAN with spin–orbit coupling. HSE06 was made self-consistent on a thin k-mesh, which can widen a narrow gap by about 0.05 eV. HSE06 places f bands only roughly, so these results would be unreliable if the narrow f bands of Yb lay near a band edge, which this calculation doesn't tell.", "Within 0.3 eV of their top, the valence bands have maxima at Γ (one valley) and at Γ (one valley, 0.20 eV lower). Near the valence band's top the fit misses one of HSE06's own levels by 88 meV, so a valley there may be only the fit's, and the holes' masses and coefficients may be well off.", "The undoped crystal's own electrons and holes change the coefficient by 10 μV/K or more up to 10¹⁸ per cm³ at 600 K and up to 10¹⁹ at 900 K, and the second set's often at heavier doping and lower temperature too. Those values, of which some even have their sign reversed, hang on the gap, and on giving electrons and holes the same relaxation time.", "The undoped values hang on the gap, and the coefficient above all on the assumption that electrons and holes have the same relaxation time. At 600 K they hold only for a perfect crystal, since a real one's defects can outnumber so few carriers. At 300 K the gap is too wide for the sums to give them.", "The values without an axis are for grains of all orientations side by side. It can conduct under 5% as well along b as it does at best, so the coefficient there is of little use, and a few carriers of the other sign can set it.", "The remaining notes are on the crystal's structure and ground state.", "Spin–orbit coupling takes the ground state's density of states at the Fermi level from 0.00 to 3.11 per eV per atom."]}, "run_times": {"this_property": ["r²SCAN single point, 2 runs (12 atoms): 28 s (45 k-points) and 61 s (120 k-points) on 4 vCPUs (AMD EPYC).", "r²SCAN single point with band energies (12 atoms, 72 k-points, bands at 102 k-points): 45 s on 16 vCPUs (AMD EPYC).", "r²SCAN single point with band energies (12 atoms, 72 k-points, bands at 15 k-points): 37 s on 4 vCPUs (AMD EPYC).", "r²SCAN+SOC single point with band energies, 8 runs (12 atoms, 60 k-points): from 25 s (bands at 8 k-points) to 63 s (bands at 53 k-points) on 16 vCPUs, summing to 6.2 min.", "Gaussian-process model of a hybrid's correction to the bands, 5 runs: 2 to 4 s each on 4 vCPUs (Intel Xeon), summing to 14 s.", "HSE06+SOC single point with band energies, 8 runs (12 atoms, 18 k-points, light settings): from 5.1 min (bands at 6 k-points) to 14 min (bands at 9 k-points) on 32 vCPUs, summing to 61 min.", "BoltzTraP2, band interpolation and Boltzmann transport (12 atoms, 26 bands, 249 irreducible k-points): 17 s on 4 vCPUs (Intel Xeon).", "BoltzTraP2, band interpolation and search for valleys (12 atoms, 26 bands, 249 irreducible k-points): 8 s on 4 vCPUs (Intel Xeon).", "Together these used 35 vCPU-hours."]}}